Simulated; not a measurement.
{"formula": "C8H10K4O13", "space_group": "C2", "property": "surface energy and band edges", "of": {"face": "(1 1 1)", "terminations": ["2 H, with O at 0.32 Å, HO at 0.45 Å, KH2O (out of KH3O) at 0.81 Å and CH at 1.27 Å beneath it as cut", "H (out of KH3O), with O at 0.35 Å and HO at 1.33 Å beneath it as cut"]}, "method": {"name": "r²SCAN+rVV10 on a slab", "program": "dft"}, "notes": ["The cut isn't flat, but goes round some atoms.", "The cut breaks 8.2 K–O (2.69 to 2.93 Å) bonds per nm², besides 5.1 H···O (1.75 to 1.89 Å) hydrogen bonds, for the two new faces together.", "The slab's two sides differ, so its energy and stress are their means, and any pair of numbers is in the order of the terminations.", "The slab is bare and stoichiometric. A learned potential (PET-OMat) chose its cut.", "The remaining notes are on the crystal's structure and ground state.", "The gap in r²SCAN+rVV10 is typically 20 to 30% too narrow, by our tests."], "caution": "Some of these results are doubtful; see the notes after them.", "structure": {"cell": {"a": 15.364, "b": 4.975, "c": 12.489, "beta": 127.84}, "sites": [["K", "4c", 0.1203, 0, 0.3873], ["K", "4c", 0.16, 0.4742, 0.1581], ["H", "4c", 0.0266, 0.9735, 0.9642], ["H", "4c", 0.0163, 0.4726, 0.599], ["H", "4c", 0.1123, 0.9523, 0.6303], ["H", "4c", 0.1424, 0.2594, 0.8114], ["H", "4c", 0.2048, 0.947, 0.0246], ["C", "4c", 0.0582, 0.5706, 0.8336], ["C", "4c", 0.0948, 0.5778, 0.669], ["C", "4c", 0.1417, 0.4799, 0.8114], ["C", "4c", 0.1687, 0.5019, 0.6299], ["O", "2a", 0, 0.0955, 0], ["O", "4c", 0.0379, 0.4811, 0.2478], ["O", "4c", 0.0762, 0.8583, 0.6625], ["O", "4c", 0.0896, 0.7352, 0.9283], ["O", "4c", 0.1816, 0.2556, 0.6205], ["O", "4c", 0.2108, 0.6902, 0.6089], ["O", "4c", 0.2485, 0.5857, 0.9072]], "relaxed_in": "r²SCAN+rVV10", "starting_structure": "a measured one from the Crystallography Open Database", "slab": {"atoms": 175, "thickness_A": 19.2, "surface_cell": {"a": 8.07, "b": 12.37, "gamma": 100.8}}}, "values": {"mean_surface_energy_J_per_m2": null, "ionisation_energy_eV": null, "electron_affinity_eV": null}, "ground_state": {"method": "r²SCAN+rVV10", "program": "dft", "energy_above_hull_meV_per_atom": 124, "magnetic_order": "none"}, "notes_on_the_results": {"notes": ["As cut, the slab has an electric field inside, from a polar cut or from charge that passes between its sides, and it wasn't relaxed. Another termination of this face needn't have one. Such a field tilts a slab's levels, and makes its energy depend on its thickness. So its figures are unreliable, and none is given as a value."], "on_the_method": {"known_error": "None applies, since it gives no value."}}, "run_times": {"this_property": ["The learned potential PET-OMat, first guess at the structure, which DFT may not use (35 atoms): 13 s on 4 vCPUs (Intel Xeon).", "The learned potential PET-OMat, screening and relaxations of candidate slabs, 5 runs: from 3.9 min (at most 128 atoms, 1 face) to 18 min (at most 128 atoms, 12 faces) on 16 vCPUs, summing to 39 min.", "r²SCAN+rVV10 relaxation in a fixed cell, 4 runs (8 k-points, cell with vacuum): from 59 s (70 atoms, 9 steps) to 85 s (105 atoms, 8 steps) on 16 vCPUs (Intel Xeon), summing to 5.1 min.", "r²SCAN+rVV10 single point, 19 runs: from 6 s (35 atoms, 45 k-points) to 11 min (175 atoms, 42 k-points, cell with vacuum) on 16 vCPUs, summing to 39 min.", "r²SCAN+rVV10 single point with band energies, 4 runs: from 6 s (35 atoms, 24 k-points, bands at 1 k-point) to 2.9 min (105 atoms, 15 k-points, bands at 26 k-points, cell with vacuum) on 16 vCPUs (Intel Xeon), summing to 5.1 min.", "HSE06 single point with band energies (35 atoms, 24 k-points, bands at 2 k-points): 15 s on 16 vCPUs (AMD EPYC).", "HSE06 single point, 2 runs (70 atoms, cell with vacuum): 2.0 min (9 k-points) and 2.1 min (6 k-points) on 16 vCPUs (Intel Xeon).", "Together these used 25 vCPU-hours.", "These runs were for 5 cuts of its faces together."]}}